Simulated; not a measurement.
{"formula": "La2Mn2Ge2N", "space_group": "C2/m", "property": "electric field gradients and quadrupole couplings", "method": {"name": "r²SCAN", "program": "dft", "known_error": "In our tests on 74 crystals, none a known magnet or with a U, 83 quadrupole couplings lay typically 10% from the measured ones, but small ones can be far off, and in four salts with nearly degenerate d orbitals Fe's Mössbauer splittings were mostly 1.6 to 3 times too large."}, "notes": ["The gradients are for atoms at rest. Vzz is the tensor's principal value of largest size. A coupling is the size of eQVzz/h, for the isotope's tabulated quadrupole moment Q (Stone, IAEA, INDC(NDS)-0833, 2021).", "The gradients are those of the magnetic state, whose order, uneven filling of the orbitals or slight distortion can give a site a gradient or an asymmetry that the structure's symmetry forbids. Where it makes a site's atoms differ, the largest is given. An NQR line leaves out the hyperfine field of that order, which would split it.", "The remaining notes are on the crystal's structure and ground state.", "r²SCAN can give a metal moments that are too large, or that the real one lacks, and can choose the wrong order."], "caution": "Some of these results are doubtful; see the notes after them.", "structure": {"cell": {"a": 11.377, "b": 4.113, "c": 7.316, "beta": 126.77}, "sites": [["La", "4i", 0.4433, 0, 0.7169], ["Mn", "4i", 0.1946, 0, 0.0777], ["Ge", "4i", 0.1563, 0, 0.693], ["N", "2a", 0, 0, 0]], "relaxed_in": "r²SCAN", "starting_structure": "a calculated one from the Alexandria database"}, "values": {"sites": {"La": {"Vzz_1e21_V_per_m2": 5.18, "asymmetry": 0.99, "isotope": "139La", "quadrupole_coupling_size_MHz": 25.8, "highest_NQR_line_MHz": 4.94}, "Mn": {"Vzz_1e21_V_per_m2": -4.29, "asymmetry": 0.13, "Vzz_axis": "towards a neighbouring N", "isotope": "55Mn", "quadrupole_coupling_size_MHz": 34.2, "highest_NQR_line_MHz": 10.2}, "Ge": {"Vzz_1e21_V_per_m2": 12.5, "asymmetry": 0.07, "isotope": "73Ge", "quadrupole_coupling_size_MHz": 59.2, "highest_NQR_line_MHz": 9.86}, "N": {"Vzz_1e21_V_per_m2": -0.66, "asymmetry": 0.29, "isotope": "14N", "quadrupole_coupling_size_MHz": 0.324, "highest_NQR_line_MHz": 0.267}}}, "ground_state": {"method": "r²SCAN", "program": "dft", "energy_above_hull_meV_per_atom": 0, "magnetic_order": "antiferromagnetic"}, "notes_on_the_results": {"notes": ["By Löwdin's projections, Mn's d orbitals hold 5.54 electrons, and dxy + dx²−y² − (dxz + dyz)/2 − dz² is +0.07, with z along the axis of Vzz. These counts move charge from anions to cations, so they compare only between sites with like neighbours, and to about 0.03 electron. A positive imbalance makes Vzz more positive, but uneven p orbitals, which aren't counted, often outweigh it.", "At La, Ge and N, a coarser mesh of k-points may change the gradient by up to a quarter, or by 0.04 × 10²¹ V/m² where it is small.", "Where the asymmetry is near 1, Vzz's sign and axis say little."]}, "run_times": {"this_property": ["r²SCAN single point with electric field gradients, 2 runs (14 atoms, spin-polarised): 37 s (384 k-points) and 62 s (768 k-points) on 16 vCPUs (AMD EPYC).", "r²SCAN single point (14 atoms, 384 k-points, spin-polarised): 49 s on 16 vCPUs (AMD EPYC).", "Together these used 39 vCPU-minutes."]}}